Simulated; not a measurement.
{"formula": "MnWMoO6", "space_group": "Pc", "property": "magnetic ordering temperature, exchange couplings and magnons", "method": {"name": "r²SCAN+U (U = 1.7 eV on Mn, 3 eV on W and 2.7 eV on Mo) fit to collinear orders' energies, with a classical Monte Carlo", "program": "The DFT code and UppASD 6.0.2", "known_error": "On oxides and fluorides with a U it was mostly too low, and came within a quarter of the measured ordering temperature for 7 of 9 in our first test but only 1 of 11 in a second, where it gave 0.1 to 2 times the measured one, and it was far too high for a ferromagnetic iodide."}, "notes": ["The couplings are from the energies of collinear orders, with the relaxed crystal held. 38 runs were made, in cells of up to 36 atoms. The k-meshes have 24 to 48 points.", "In a ferrimagnet the Curie–Weiss temperature describes only the susceptibility far above the transition, and says little about the transition itself.", "The Curie–Weiss temperature is much rougher than an ordering temperature, and can have the wrong sign where couplings compete.", "A coupling's neighbours are the number of such pairs that an atom of its first site has, on average.", "With a U the couplings and magnons may still be too strong. Classical spins order too low, which can hide that in the temperature.", "The values leave out spin–orbit coupling.", "The remaining notes are on the crystal's structure and ground state.", "The gap in r²SCAN+U may be too narrow, but a U on Mo or W can also open a gap in a crystal that is really a metal.", "r²SCAN+U can choose the wrong magnetic order, or give one to a crystal that really has none.", "With a U, an order of the d orbitals can distort a crystal far more than it really does."], "structure": {"cell": {"a": 4.728, "b": 4.742, "c": 10.371, "beta": 116.39}, "sites": [["Mn", "2a", 0, 0.2457, 0], ["W", "2a", 0.3311, 0.257, 0.3358], ["Mo", "2a", 0.6728, 0.2447, 0.6708], ["O", "2a", 0.0508, 0.0297, 0.8296], ["O", "2a", 0.3103, 0.4424, 0.4927], ["O", "2a", 0.3969, 0.0495, 0.1883], ["O", "2a", 0.62, 0.4601, 0.8256], ["O", "2a", 0.6877, 0.072, 0.4975], ["O", "2a", 0.9925, 0.4545, 0.1874]], "relaxed_in": "r²SCAN+U (U = 1.7 eV on Mn, 3 eV on W and 2.7 eV on Mo)", "starting_structure": "a calculated one from the Alexandria database"}, "values": {"curie_temperature_K": 101, "mean_field_temperature_K": 154, "curie_weiss_temperature_K": -48, "model_keeps_the_order": true, "magnon_bandwidth_meV": 52, "spin_wave_stiffness_meV_Å2": 102, "exchange_stiffness_pJ_per_m": 1.2, "mean_spins_with_what_they_induce_μB": {"Mn": 5.0, "Mo": 2.0}, "chief_couplings": [{"pair": "Mn–Mo", "distance_Å": 3.06, "neighbours": 1, "spins": "opposed", "J_meV": -15.9}, {"pair": "Mn–Mo", "distance_Å": 3.66, "neighbours": 1, "spins": "opposed", "J_meV": -5.4}, {"pair": "Mn–Mo", "distance_Å": 3.7, "neighbours": 1, "spins": "opposed", "J_meV": -4.4}, {"pair": "Mn–Mo", "distance_Å": 3.72, "neighbours": 1, "spins": "opposed", "J_meV": -2.5}, {"pair": "Mn–Mo", "distance_Å": 3.75, "neighbours": 1, "spins": "opposed", "J_meV": -3.7}, {"pair": "Mn–Mo", "distance_Å": 5.64, "neighbours": 1, "spins": "opposed", "J_meV": -0.45}, {"pair": "Mn–Mo", "distance_Å": 6.23, "neighbours": 1, "spins": "opposed", "J_meV": 1.0}, {"pair": "Mn–Mo", "distance_Å": 7.34, "neighbours": 1, "spins": "opposed", "J_meV": 2.9}, {"pair": "Mn–Mn", "distance_Å": 4.73, "neighbours": 2, "spins": "parallel", "J_meV": 0.8}, {"pair": "Mn–Mn", "distance_Å": 4.73, "neighbours": 2, "spins": "parallel", "J_meV": 0.5}, {"pair": "Mn–Mn", "distance_Å": 5.68, "neighbours": 2, "spins": "parallel", "J_meV": 0.19}, {"pair": "Mn–Mn", "distance_Å": 5.72, "neighbours": 2, "spins": "parallel", "J_meV": 0.7}, {"pair": "Mn–Mn", "distance_Å": 5.73, "neighbours": 2, "spins": "parallel", "J_meV": 0.41}, {"pair": "Mn–Mn", "distance_Å": 6.7, "neighbours": 2, "spins": "parallel", "J_meV": 0.26}, {"pair": "Mo–Mo", "distance_Å": 4.73, "neighbours": 2, "spins": "parallel", "J_meV": 2.4}, {"pair": "Mo–Mo", "distance_Å": 4.73, "neighbours": 2, "spins": "parallel", "J_meV": 2.2}, {"pair": "Mo–Mo", "distance_Å": 5.68, "neighbours": 2, "spins": "parallel", "J_meV": 0.7}, {"pair": "Mo–Mo", "distance_Å": 5.72, "neighbours": 2, "spins": "parallel", "J_meV": 0.46}, {"pair": "Mo–Mo", "distance_Å": 5.77, "neighbours": 2, "spins": "parallel", "J_meV": 1.0}, {"pair": "Mo–Mo", "distance_Å": 6.7, "neighbours": 2, "spins": "parallel", "J_meV": 1.5}]}, "ground_state": {"method": "r²SCAN+U", "program": "dft", "energy_above_hull_meV_per_atom": 68, "magnetic_order": "ferrimagnetic"}, "notes_on_the_results": {"notes": ["They are fitted to E = −Σ J e·e over pairs of unit vectors, so a positive J favours parallel spins. There are 23 couplings, out to 7.3 Å, which take in those of longer bonds. Of the couplings, 3 are too small to tell from none, and taken as none. The fit has no separate term for 5 bonds within that reach, the shortest at 5.65 Å, so their couplings are either missing or taken in by others. The fit misses the energies by 0.10 meV per spin, where those energies span 32 meV per spin.", "All of one atom's couplings add up to: Mn +34.1, Mo +44.7 meV. In such a sum each counts as positive where it favours this order. In the model, parallel spins lie 28 meV per spin above this order, with the structure held.", "In the model this order is stable against every small turn, so no spiral, canting or other order lies lower.", "The magnons are from linear spin-wave theory without anisotropy. Their stiffness is the geometric mean of three principal values that run from 85 to 130 meV Å².", "With the same couplings, quantum spins that all had one S would have mean-field and Curie–Weiss temperatures (S + 1)/S times as large as these classical ones. But the model's moments differ in size, and if the real spins do too, no such factor holds.", "The remaining notes are on the crystal's structure and ground state.", "The crystal's relaxation began in space group P4_2nm with 18 atoms in the primitive cell, and didn't keep that symmetry."]}, "run_times": {"this_property": ["r²SCAN+U single point, 2 runs (18 atoms, 48 k-points, spin-polarised): 31 to 34 s each on 4 vCPUs (AMD EPYC).", "r²SCAN+U single point, 36 runs (spin-polarised): from 15 s (18 atoms, 48 k-points) to 42 s (36 atoms, 30 k-points) on 16 vCPUs, summing to 17 min.", "UppASD, classical Heisenberg Monte Carlo temperature scan with the model's ground state and spin waves (4 spins and 40 couplings per cell, supercells of some thousands of spins): 17 s on 16 vCPUs (AMD EPYC).", "Together these used 4.6 vCPU-hours."]}}